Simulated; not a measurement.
{"film": "borophosphosilicate glass with three B and two P to 14 Si", "guest": "Ag", "charge": "0", "method": "Plane-wave PAW DFT in our DFT code, at Γ, in fixed periodic cells with one added atom of the guest. Many starts were proposed by a learned potential, and r²SCAN found every structure here, with a cutoff of 330 eV, coarse grids and a held total spin. Energies are single points at those structures, with a free spin and the program's search for lower electronic states, in r²SCAN, r²SCAN+rVV10 and PBEsol at 570 eV, and in HSE06 and DD-PBE0 at 510 eV. (The cutoffs are smooth, and the program's warnings quote their upper ends, 10% higher.) Another method may prefer another site, spin or path than r²SCAN's. DD-PBE0 is PBE0 with 1/ε∞ of exact exchange, here 0.46. A full shell with a wide gap was tested for a magnetic state only in r²SCAN. There is no spin–orbit coupling, and no thermal or zero-point term. A cell's highest filled and lowest empty Kohn–Sham levels are given where they lie at the guest, shifted for its images, which can put them outside the gap.", "cells": "The film is modelled by 5 periodic cells, with no surface, which were chosen from 12 for a low energy and a wide gap. Each was built from chosen groups, with no dangling bond, by Wooten, Winer and Weaire's bond switching on our own rough springs, at a chosen 2.18 g/cm³, so its chemistry is assumed, and a deposited film has more defects. The learned potential PET-MAD-S 1.6 then relaxed each, with or without a brief anneal, and kept whichever of 40 or more local disturbances lowered it, and r²SCAN+rVV10 relaxed it to zero stress. This record uses 2 of them.", "check_against_measurements": "This film and charge haven't been checked. In the method's main check, which it missed, singly charged ions' barriers in SiO₂ and As₂Se₃ were about a quarter too low. Six looser comparisons were from 56% too low to 31% too high, and four disputed or doubtful measurements were missed by factors of 2 to 9.", "known_errors": "Cells' barriers scatter by a median 21% of their mean. A missed chain leaves a barrier too high, and a missed site too low. Searched twice as hard from another seed, 11 barriers under 2.8 eV moved by a mean of 7% (37% at worst). Higher ones are usually too high: 11 moved by a mean of 12% (39% at worst), mostly downwards. The RPA, at r²SCAN's structures, differed from 113 full shells' barriers by a mean of 4%, and VASP's r²SCAN from 14 barriers by 1%. In cells four times as large, 9 barriers at charge +1 moved by a mean of 1.4%, and 3 other saddles weren't found again. Real films have rarer and deeper traps, and other defects, than a few small cells do.", "film_alone": {"atoms_in_a_cell": {"Si": 28, "B": 6, "P": 4, "O": 75}, "density_g_per_cm3": 2.26, "r²SCAN_permittivity_at_Γ_as_a_median_of_three_cells": {"static": 3.95, "optical": 2.19}, "gap_at_Γ_eV": {"r²SCAN": 5.89, "r²SCAN+rVV10": 5.76, "PBEsol": 5.25, "HSE06": 7.01, "DD-PBE0": 9.91}}, "definitions": "A cell's barrier is the highest top on the lowest chain of hops found that takes the guest from its lowest site to a site at least 10 Å away, and counts from the lowest site. The search, in r²SCAN, pulled the guest from the low sites in many directions, ran elastic bands between some of them, converged the saddles that mattered, and relaxed to both sides of each. The other methods were run only at the first site and r²SCAN's one or two highest tops, so they can miss their own highest. It's that atom's own barrier, with no field and no other defect. The charge is the whole cell's, and the barrier has no correction for its images. The film's strain energy is that of its atoms as they stand, with the guest taken away, over the untouched film. Its lasting change compares the last site with the first, each emptied and relaxed. Two of the film's atoms count as bonded up to 0.33 Å over their covalent radii's sum, unless both are Si, Ge, B or P and they share two or more N, O or C neighbours. A bond is listed as broken or made only if their distance also changes by over 0.5 Å, and a metal's contacts with metals, Si or Ge aren't listed.", "this_charge's_mean_energy_over_the_stablest_at_mid-gap_eV": {"r²SCAN": 1.51, "HSE06": 1.83}, "mean_barrier_eV": {"r²SCAN": 0.99, "r²SCAN+rVV10": 0.95, "PBEsol": 0.73, "HSE06": 1.17, "DD-PBE0": 1.23}, "methods_spread_percent_of_r²SCAN's": 51, "methods_agree_on_the_cells'_order": true, "rates": {"about": "log₁₀ of the rate a second of such a move, from each method's mean barrier, with an assumed prefactor of 10¹³ a second, no field, and the film and the charge unchanged. An error of 0.2 eV is 1.5 powers of ten at 400 °C.", "100 °C": {"r²SCAN": -0.4, "r²SCAN+rVV10": 0.2, "PBEsol": 3.1, "HSE06": -2.8, "DD-PBE0": -3.6, "r²SCAN's_slowest_and_fastest_cells": [-4.8, 4.0]}, "400 °C": {"r²SCAN": 5.6, "r²SCAN+rVV10": 5.9, "PBEsol": 7.5, "HSE06": 4.2, "DD-PBE0": 3.8, "r²SCAN's_slowest_and_fastest_cells": [3.2, 8.0]}}, "by_cell": {"cell 1": {"search": "119 pulls and 5 bands met 24 sites and 7 converged saddles, in 4,147 force calls, of which the last 3,695 gained little or nothing.", "barrier_eV": {"r²SCAN": 0.66, "r²SCAN+rVV10": 0.64, "PBEsol": 0.55, "HSE06": 0.78, "DD-PBE0": 0.78}, "r²SCAN": {"lowest_site": {"film's_bonds_changed": "none", "neighbours_Å": "O 2.52", "guest's_Bader_charge_e": 0.12, "cell's_moment_μB": 1.0, "guest's_Hirshfeld_moment_μB": 0.64, "highest_filled_level": {"over_the_film's_valence_edge_eV": 4.14, "share_on_the_guest": 0.62}, "lowest_empty_level": {"over_the_film's_valence_edge_eV": 5.08, "share_on_the_guest": 0.49}, "film's_strain_energy_eV": 0.04, "atoms_within_3.6_Å_of_the_guest_xyz": "O 1.29 1.90 -1.05; O -2.16 -0.69 -1.97; O 1.63 -2.62 -0.49; O 2.17 2.00 1.32; P 1.81 2.76 0.01; O -0.96 0.57 3.18; O -3.40 -0.25 0.33; O -0.24 0.25 -3.58"}, "highest_top": {"distance_from_the_lowest_site_Å": 9.9, "film's_bonds_changed_since_then": "none", "neighbours_Å": "O 2.58, O 2.67, O 2.70", "guest's_Bader_charge_e": 0.15, "cell's_moment_μB": 1.0, "guest's_Hirshfeld_moment_μB": 0.55, "highest_filled_level": {"over_the_film's_valence_edge_eV": 4.28, "share_on_the_guest": 0.55}, "lowest_empty_level": {"over_the_film's_valence_edge_eV": 5.05, "share_on_the_guest": 0.45}, "film's_strain_energy_eV": 0.14, "atoms_within_3.6_Å_of_the_guest_xyz": "O 2.29 0.72 -0.95; O -0.29 -2.07 1.65; O -2.53 0.71 -0.59; O 2.41 0.13 1.64; O -2.64 -1.18 0.86; Si -1.69 -2.46 0.92; O 0.85 0.98 -2.94; Si -2.16 2.28 -0.74; B -3.21 -0.10 0.28; O -1.57 2.78 0.67; O -1.01 2.52 -1.84; Si 3.14 0.90 0.44; O -1.39 -3.00 -0.58; P 2.24 1.45 -2.35; Si 1.08 -2.89 1.84"}, "hops": [{"top_eV": 0.52, "neighbours_at_the_top_Å": "O 2.56, Si 2.96", "next_site_eV": 0.14, "neighbours_there_Å": "none (the nearest is O at 2.90)", "guest_moves_Å": 6.7, "film's_largest_move_Å": 0.2}, {"top_eV": 0.66, "neighbours_at_the_top_Å": "O 2.58, O 2.67, O 2.70", "next_site_eV": 0.49, "neighbours_there_Å": "none (the nearest is O at 2.78)", "guest_moves_Å": 6.3, "film's_largest_move_Å": 0.6, "lesser_sites_passed": 1}], "film's_bonds_changed_at_the_end": "none", "lasting_change_in_the_film_eV": 0.0}}, "cell 2": {"search": "103 pulls and 9 bands met 34 sites and 14 converged saddles, in 5,829 force calls, of which the last 4,122 gained little or nothing.", "barrier_eV": {"r²SCAN": 1.32, "r²SCAN+rVV10": 1.26, "PBEsol": 0.91, "HSE06": 1.55, "DD-PBE0": 1.68}, "r²SCAN": {"lowest_site": {"film's_bonds_changed": "none", "neighbours_Å": "O 2.65", "guest's_Bader_charge_e": 0.1, "cell's_moment_μB": 1.0, "guest's_Hirshfeld_moment_μB": 0.67, "highest_filled_level": {"over_the_film's_valence_edge_eV": 3.87, "share_on_the_guest": 0.66}, "lowest_empty_level": {"over_the_film's_valence_edge_eV": 4.93, "share_on_the_guest": 0.55}, "film's_strain_energy_eV": 0.04, "atoms_within_3.6_Å_of_the_guest_xyz": "O -1.73 1.06 -1.70; O -2.29 -0.70 1.88; O -0.09 -0.22 -3.12; O -0.67 -2.74 1.41; O -0.46 3.09 0.58; P -0.97 1.07 -2.95; O 1.60 2.82 -0.98; O -2.72 1.87 1.25; Si 1.12 3.35 0.44"}, "highest_top": {"distance_from_the_lowest_site_Å": 7.7, "film's_bonds_changed_since_then": "none", "neighbours_Å": "O 2.53, O 2.54, O 2.70, Si 2.74", "guest's_Bader_charge_e": 0.16, "cell's_moment_μB": 1.0, "guest's_Hirshfeld_moment_μB": 0.44, "highest_filled_level": {"over_the_film's_valence_edge_eV": 4.07, "share_on_the_guest": 0.45}, "lowest_empty_level": {"over_the_film's_valence_edge_eV": 4.81, "share_on_the_guest": 0.39}, "film's_strain_energy_eV": 0.56, "atoms_within_3.6_Å_of_the_guest_xyz": "O 1.33 2.01 0.79; O -2.40 0.75 0.38; O 0.38 -2.52 -0.91; Si 1.81 -2.05 -0.25; O -1.73 0.42 -2.13; O 2.45 -0.86 -1.18; O 0.73 -0.46 -2.75; P 0.89 1.71 2.15; B 1.94 -0.12 -2.20; O -0.65 1.57 2.39; O 1.81 -1.87 1.36; Si -2.38 1.45 -1.09; Si -2.17 1.21 1.91; Si 1.24 -1.22 2.71; O 1.51 0.42 2.82; O -1.40 2.75 -0.97; O -0.34 -1.50 2.89; Si -0.64 0.20 -3.28"}, "hops": [{"top_eV": 0.84, "neighbours_at_the_top_Å": "O 2.22, Si 2.94", "next_site_eV": 0.41, "neighbours_there_Å": "O 2.17, B 2.30, O 2.67", "guest_moves_Å": 6.6, "film's_largest_move_Å": 1.0, "lesser_sites_passed": 3}, {"top_eV": 1.32, "neighbours_at_the_top_Å": "O 2.53, O 2.54, O 2.70, Si 2.74", "next_site_eV": 0.56, "neighbours_there_Å": "O 2.27, O 2.50, Si 2.62", "guest_moves_Å": 5.7, "film's_largest_move_Å": 1.2}, {"top_eV": 1.1, "neighbours_at_the_top_Å": "O 2.63, O 2.65, Si 2.86", "next_site_eV": 0.87, "neighbours_there_Å": "O 2.41, O 2.66", "guest_moves_Å": 4.5, "film's_largest_move_Å": 0.3, "lesser_sites_passed": 1}], "film's_bonds_changed_at_the_end": "none", "lasting_change_in_the_film_eV": 0.11}}}, "run_times": ["further relaxations at one charge, in r²SCAN at the searches' cutoff, in our DFT code, 2 runs (114 atoms): 123 to 147 s each on one H100.", "a stretch of the search for hops, in r²SCAN at the searches' cutoff, in our DFT code, 2 runs (114 atoms): 785 to 1,056 s each on one H100.", "single points in r²SCAN, with the search for lower states, in our DFT code, 5 runs (113 to 114 atoms): 66 to 707 s each on 8 vCPUs (AMD EPYC 9755).", "single points in r²SCAN, then r²SCAN+rVV10, then PBEsol, with the search for lower states, in our DFT code, 5 runs (114 atoms): 186 to 259 s each on 8 vCPUs (AMD EPYC 9755).", "single points in HSE06, then DD-PBE0, with the search for lower states, in our DFT code, 5 runs (114 atoms): 25 to 30 s each on one H100.", "relaxations of the film with the guest taken out, in r²SCAN at the searches' cutoff, in our DFT code, 2 runs (113 atoms): 207 to 360 s each on 4 vCPUs (AMD EPYC 9755).", "bands that could complete a lower chain, in r²SCAN at the searches' cutoff, in our DFT code (114 atoms): 83 s on one H100."]}